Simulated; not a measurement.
{"material": "Si₀.₈₁₂₅Ge₀.₁₈₇₅/Si₀.₉₃₇₅Sn₀.₀₆₂₅ on Si₀.₇₅Ge₀.₂₅(001)", "family": "junctions of silicon, germanium and tin", "design": {"substrate": "Si0.75Ge0.25", "face": "001", "first": "Si0.8125Ge0.1875", "second": "Si0.9375Sn0.0625"}, "junction": "Si₀.₈₁₂₅Ge₀.₁₈₇₅/Si₀.₉₃₇₅Sn₀.₀₆₂₅ on Si₀.₇₅Ge₀.₂₅(001)", "substrate": "Si0.75Ge0.25", "face": "001", "method": "VASP. Each layer is strained to the substrate's lattice and relaxed in r²SCAN+rVV10. Its band edges are HSE06's, plus the shift that spin–orbit coupling gives the valence edge in r²SCAN. A superlattice of the two, relaxed in r²SCAN, lines them up. An alloy's conduction edge is the centre of its lowest unfolded valley. Its valence edge comes from the centre of its cell's three top levels, split again by the standard three-band formula, with its parents' calculated splitting under this strain and the cell's own strength of spin–orbit coupling.", "check_against_measurements": {"summary": "Against 19 measured junctions on (001), the barrier for holes missed by 0.10 eV on average, which passed narrowly. Most were measured by only one laboratory each, 17 have pure silicon as one side, and only three differ in tin, by up to 10%. The four barriers for electrons all join silicon to alloys with at most 35% germanium, so those in germanium-rich or tin alloys are unchecked, as are junctions of germanium with its tin alloys, the (110) face and the gaps.", "properties": {"barrier for holes": {"bar": "met", "least_change_taken_as_resolved": "0.2 eV"}, "barrier for electrons": {"bar": "missed, with only four measured junctions against the six needed, though those were 0.05 eV off on average", "least_change_taken_as_resolved": "0.2 eV"}}}, "limits": "The atoms are at rest and the interfaces abrupt. Each layer is taken as coherent and uniform, whether or not it could be grown so. This method's gaps are mostly too small, by up to about 0.3 eV in cubic III–V compounds, 0.5 in cubic II–VI ones and 0.9 in ZnO, so it can close a narrow gap that is really open. Against the centre of the top levels in cells of 256 atoms, in r²SCAN without spin–orbit coupling, an alloy's valence edge was mostly within 0.04 eV, but up to 0.12 too low in alloys of very unlike anions, whose highest, partly localised level lay up to 0.18 above it. The small cell also mixes the valleys, so the conduction edge can lie 0.3 eV above the cell's lowest level, and is then uncertain by about 0.1.", "definition": "A barrier is the step in energy that a carrier meets in passing from the first layer into the second, as the mean of the superlattice's two interfaces. For electrons it is the second layer's conduction edge less the first's, and for holes the first layer's valence edge less the second's.", "barriers_eV": {"HSE06": {"electrons": -0.007, "holes": -0.014}, "HSE06 with spin–orbit coupling": {"electrons": -0.007, "holes": -0.033}}, "alignment_as_calculated": "of type I, with both carriers in the second layer, though its smaller barrier is near enough to zero for the method's error to change the type", "first_layer": {"material": "Si0.8125Ge0.1875", "cell": "one special quasirandom structure of 32 atoms", "unstrained_a_by_Vegards_law_A": 5.473, "mean_strain_in_plane_percent": 0.24, "strain_along_growth_axis_percent": -0.35, "mean_tensile_stress_in_plane_GPa": 0.6, "mean_bond_lengths_A": {"Ge–Ge": 2.434, "Si–Ge": 2.391, "Si–Si": 2.359}, "band_gap_eV": {"HSE06": 1.032, "HSE06 with spin–orbit coupling": 1.007}, "HSE06_valleys_above_conduction_edge_eV": {"Δ": [0.07, 0.07, 0.0], "X": [0.16, 0.16, 0.12], "L": [0.88, 0.87, 0.87, 0.88], "Γ": [2.14]}, "splitting_of_top_two_valence_bands_from_its_parents_under_this_strain_eV": 0.022, "small_cells_own_highest_level_above_the_valence_edge_eV": 0.002, "structure_before_relaxing": {"cell_A": [[7.758, 0.0, 0.0], [0.0, 7.758, 0.0], [0.0, 0.0, 10.922]], "symbols": ["Si", "Si", "Si", "Si", "Si", "Si", "Ge", "Si", "Si", "Ge", "Si", "Si", "Si", "Si", "Si", "Si", "Si", "Ge", "Ge", "Si", "Si", "Si", "Si", "Ge", "Si", "Si", "Si", "Si", "Si", "Si", "Si", "Ge"], "positions_A": [[0.0, 0.0, 0.683], [1.94, 0.0, 2.048], [1.94, 1.94, 3.413], [0.0, 1.94, 4.778], [0.0, 0.0, 6.143], [1.94, 0.0, 7.509], [1.94, 1.94, 8.874], [0.0, 1.94, 10.239], [0.0, 3.879, 0.683], [1.94, 3.879, 2.048], [1.94, 5.819, 3.413], [0.0, 5.819, 4.778], [0.0, 3.879, 6.143], [1.94, 3.879, 7.509], [1.94, 5.819, 8.874], [0.0, 5.819, 10.239], [3.879, 0.0, 0.683], [5.819, 0.0, 2.048], [5.819, 1.94, 3.413], [3.879, 1.94, 4.778], [3.879, 0.0, 6.143], [5.819, 0.0, 7.509], [5.819, 1.94, 8.874], [3.879, 1.94, 10.239], [3.879, 3.879, 0.683], [5.819, 3.879, 2.048], [5.819, 5.819, 3.413], [3.879, 5.819, 4.778], [3.879, 3.879, 6.143], [5.819, 3.879, 7.509], [5.819, 5.819, 8.874], [3.879, 5.819, 10.239]]}, "structure_after_relaxing": {"cell_A": [[7.758, 0.0, 0.0], [0.0, 7.758, 0.0], [0.0, 0.0, 10.908]], "symbols": ["Si", "Si", "Si", "Si", "Si", "Si", "Ge", "Si", "Si", "Ge", "Si", "Si", "Si", "Si", "Si", "Si", "Si", "Ge", "Ge", "Si", "Si", "Si", "Si", "Ge", "Si", "Si", "Si", "Si", "Si", "Si", "Si", "Ge"], "positions_A": [[0.023, -0.006, 0.662], [1.932, -0.001, 2.056], [1.936, 1.916, 3.433], [0.024, 1.939, 4.801], [-0.003, -0.007, 6.13], [1.933, -0.028, 7.475], [1.914, 1.944, 8.838], [-0.024, 1.94, 10.235], [-0.023, 3.887, 0.662], [1.933, 3.879, 2.056], [1.936, 5.842, 3.432], [-0.003, 5.818, 4.776], [0.005, 3.885, 6.13], [1.933, 3.907, 7.475], [1.915, 5.815, 8.837], [0.003, 5.819, 10.209], [3.855, -0.007, 0.701], [5.825, -0.029, 2.039], [5.821, 1.964, 3.434], [3.855, 1.939, 4.803], [3.883, -0.008, 6.141], [5.827, -0.0, 7.49], [5.843, 1.936, 8.84], [3.905, 1.94, 10.239], [3.902, 3.888, 0.702], [5.825, 3.908, 2.041], [5.822, 5.796, 3.432], [3.882, 5.818, 4.777], [3.875, 3.886, 6.141], [5.827, 3.879, 7.49], [5.843, 5.823, 8.838], [3.875, 5.819, 10.209]]}}, "second_layer": {"material": "Si0.9375Sn0.0625", "cell": "one special quasirandom structure of 32 atoms", "unstrained_a_by_Vegards_law_A": 5.5, "mean_strain_in_plane_percent": -0.25, "strain_along_growth_axis_percent": 0.14, "mean_tensile_stress_in_plane_GPa": -0.4, "mean_bond_lengths_A": {"Si–Si": 2.36, "Si–Sn": 2.522}, "band_gap_eV": {"HSE06": 1.01, "HSE06 with spin–orbit coupling": 0.967}, "HSE06_valleys_above_conduction_edge_eV": {"Δ": [0.0, 0.0, 0.0], "X": [0.14, 0.1, 0.09], "L": [0.94, 0.95, 0.95, 0.94], "Γ": [1.99]}, "splitting_of_top_two_valence_bands_from_its_parents_under_this_strain_eV": 0.021, "small_cells_own_highest_level_above_the_valence_edge_eV": 0.034, "structure_before_relaxing": {"cell_A": [[7.758, 0.0, 0.0], [0.0, 7.758, 0.0], [0.0, 0.0, 11.026]], "symbols": ["Si", "Si", "Si", "Si", "Si", "Si", "Si", "Si", "Si", "Si", "Si", "Si", "Si", "Si", "Si", "Si", "Si", "Si", "Si", "Si", "Si", "Sn", "Si", "Si", "Si", "Si", "Si", "Si", "Si", "Si", "Si", "Sn"], "positions_A": [[0.0, 0.0, 0.689], [1.94, 0.0, 2.067], [1.94, 1.94, 3.446], [0.0, 1.94, 4.824], [0.0, 0.0, 6.202], [1.94, 0.0, 7.581], [1.94, 1.94, 8.959], [0.0, 1.94, 10.337], [0.0, 3.879, 0.689], [1.94, 3.879, 2.067], [1.94, 5.819, 3.446], [0.0, 5.819, 4.824], [0.0, 3.879, 6.202], [1.94, 3.879, 7.581], [1.94, 5.819, 8.959], [0.0, 5.819, 10.337], [3.879, 0.0, 0.689], [5.819, 0.0, 2.067], [5.819, 1.94, 3.446], [3.879, 1.94, 4.824], [3.879, 0.0, 6.202], [5.819, 0.0, 7.581], [5.819, 1.94, 8.959], [3.879, 1.94, 10.337], [3.879, 3.879, 0.689], [5.819, 3.879, 2.067], [5.819, 5.819, 3.446], [3.879, 5.819, 4.824], [3.879, 3.879, 6.202], [5.819, 3.879, 7.581], [5.819, 5.819, 8.959], [3.879, 5.819, 10.337]]}, "structure_after_relaxing": {"cell_A": [[7.758, 0.0, 0.0], [0.0, 7.758, 0.0], [0.0, 0.0, 11.015]], "symbols": ["Si", "Si", "Si", "Si", "Si", "Si", "Si", "Si", "Si", "Si", "Si", "Si", "Si", "Si", "Si", "Si", "Si", "Si", "Si", "Si", "Si", "Sn", "Si", "Si", "Si", "Si", "Si", "Si", "Si", "Si", "Si", "Sn"], "positions_A": [[0.001, 0.003, 0.687], [1.922, 0.02, 2.091], [1.92, 1.959, 3.442], [0.017, 1.956, 4.79], [0.11, 0.015, 6.069], [1.916, 0.022, 7.536], [1.934, 1.945, 8.95], [0.018, 1.959, 10.356], [0.024, 3.877, 0.714], [1.923, 3.862, 2.095], [1.939, 5.801, 3.417], [0.017, 5.798, 4.789], [0.002, 3.855, 6.17], [1.92, 3.862, 7.544], [1.826, 5.821, 8.843], [0.029, 5.799, 10.35], [3.88, 0.116, 0.786], [5.838, 0.02, 2.092], [5.837, 1.94, 3.468], [3.859, 1.957, 4.793], [3.763, -0.001, 6.098], [5.833, 0.02, 7.55], [5.817, 2.053, 9.057], [3.857, 1.963, 10.364], [3.864, 3.77, 0.816], [5.84, 3.862, 2.096], [5.817, 5.82, 3.442], [3.86, 5.8, 4.792], [3.877, 3.878, 6.198], [5.839, 3.85, 7.55], [5.942, 5.695, 8.95], [3.859, 5.805, 10.35]]}}, "superlattice_before_relaxing": {"cell_A": [[7.758, 0.0, 0.0], [0.0, 7.758, 0.0], [0.0, 0.0, 32.884]], "symbols": ["Si", "Si", "Si", "Si", "Si", "Si", "Ge", "Si", "Si", "Ge", "Si", "Si", "Si", "Si", "Si", "Si", "Si", "Ge", "Ge", "Si", "Si", "Si", "Si", "Ge", "Si", "Si", "Si", "Si", "Si", "Si", "Si", "Ge", "Si", "Si", "Si", "Si", "Si", "Ge", "Si", "Si", "Si", "Ge", "Ge", "Si", "Si", "Si", "Si", "Si", "Si", "Si", "Si", "Si", "Si", "Si", "Si", "Si", "Si", "Si", "Si", "Si", "Si", "Si", "Si", "Si", "Si", "Si", "Si", "Si", "Si", "Sn", "Si", "Si", "Si", "Si", "Si", "Si", "Si", "Si", "Si", "Sn", "Si", "Si", "Si", "Si", "Si", "Si", "Si", "Si", "Si", "Si", "Si", "Si", "Si", "Si", "Si", "Si"], "positions_A": [[0.023, 7.752, 0.662], [1.932, 7.758, 2.056], [1.936, 1.916, 3.433], [0.024, 1.939, 4.801], [7.755, 7.751, 6.13], [1.933, 7.731, 7.475], [1.914, 1.944, 8.838], [7.734, 1.94, 10.235], [7.735, 3.887, 0.662], [1.933, 3.879, 2.056], [1.936, 5.842, 3.432], [7.756, 5.818, 4.776], [0.005, 3.885, 6.13], [1.933, 3.907, 7.475], [1.915, 5.815, 8.837], [0.003, 5.819, 10.209], [3.855, 7.751, 0.701], [5.825, 7.729, 2.039], [5.821, 1.964, 3.434], [3.855, 1.939, 4.803], [3.883, 7.751, 6.141], [5.827, 7.758, 7.49], [5.843, 1.936, 8.84], [3.905, 1.94, 10.239], [3.902, 3.888, 0.702], [5.825, 3.908, 2.041], [5.822, 5.796, 3.432], [3.882, 5.818, 4.777], [3.875, 3.886, 6.141], [5.827, 3.879, 7.49], [5.843, 5.823, 8.838], [3.875, 5.819, 10.209], [0.023, 7.752, 11.569], [1.932, 7.758, 12.963], [1.936, 1.916, 14.341], [0.024, 1.939, 15.708], [7.735, 3.887, 11.57], [1.933, 3.879, 12.964], [1.936, 5.842, 14.34], [7.756, 5.818, 15.683], [3.855, 7.751, 11.609], [5.825, 7.729, 12.947], [5.821, 1.964, 14.342], [3.855, 1.939, 15.71], [3.902, 3.888, 11.609], [5.825, 3.908, 12.948], [5.822, 5.796, 14.34], [3.882, 5.818, 15.684], [0.001, 0.003, 17.048], [1.922, 0.02, 18.453], [1.92, 1.959, 19.804], [0.017, 1.956, 21.151], [0.11, 0.015, 22.43], [1.916, 0.022, 23.898], [1.934, 1.945, 25.311], [0.018, 1.959, 26.717], [0.024, 3.877, 17.076], [1.923, 3.862, 18.456], [1.939, 5.801, 19.778], [0.017, 5.798, 21.15], [0.002, 3.855, 22.532], [1.92, 3.862, 23.905], [1.826, 5.821, 25.204], [0.029, 5.799, 26.711], [3.88, 0.116, 17.148], [5.838, 0.02, 18.454], [5.837, 1.94, 19.829], [3.859, 1.957, 21.155], [3.763, 7.757, 22.46], [5.833, 0.02, 23.912], [5.817, 2.053, 25.419], [3.857, 1.963, 26.725], [3.864, 3.77, 17.177], [5.84, 3.862, 18.457], [5.817, 5.82, 19.804], [3.86, 5.8, 21.154], [3.877, 3.878, 22.559], [5.839, 3.85, 23.912], [5.942, 5.695, 25.311], [3.859, 5.805, 26.711], [0.001, 0.003, 28.064], [1.922, 0.02, 29.468], [1.92, 1.959, 30.819], [0.017, 1.956, 32.167], [0.024, 3.877, 28.091], [1.923, 3.862, 29.471], [1.939, 5.801, 30.794], [0.017, 5.798, 32.166], [3.88, 0.116, 28.163], [5.838, 0.02, 29.469], [5.837, 1.94, 30.845], [3.859, 1.957, 32.17], [3.864, 3.77, 28.193], [5.84, 3.862, 29.472], [5.817, 5.82, 30.819], [3.86, 5.8, 32.169]]}, "superlattice_after_relaxing": {"cell_A": [[7.758, 0.0, 0.0], [0.0, 7.758, 0.0], [0.0, 0.0, 32.884]], "symbols": ["Si", "Si", "Si", "Si", "Si", "Si", "Ge", "Si", "Si", "Ge", "Si", "Si", "Si", "Si", "Si", "Si", "Si", "Ge", "Ge", "Si", "Si", "Si", "Si", "Ge", "Si", "Si", "Si", "Si", "Si", "Si", "Si", "Ge", "Si", "Si", "Si", "Si", "Si", "Ge", "Si", "Si", "Si", "Ge", "Ge", "Si", "Si", "Si", "Si", "Si", "Si", "Si", "Si", "Si", "Si", "Si", "Si", "Si", "Si", "Si", "Si", "Si", "Si", "Si", "Si", "Si", "Si", "Si", "Si", "Si", "Si", "Sn", "Si", "Si", "Si", "Si", "Si", "Si", "Si", "Si", "Si", "Sn", "Si", "Si", "Si", "Si", "Si", "Si", "Si", "Si", "Si", "Si", "Si", "Si", "Si", "Si", "Si", "Si"], "positions_A": [[0.026, 7.744, 0.671], [1.948, 7.753, 2.041], [1.945, 1.918, 3.416], [0.026, 1.94, 4.782], [7.755, 7.751, 6.118], [1.931, 7.731, 7.472], [1.912, 1.944, 8.842], [7.734, 1.94, 10.246], [7.739, 3.898, 0.66], [1.948, 3.885, 2.035], [1.949, 5.841, 3.424], [7.755, 5.818, 4.756], [0.004, 3.886, 6.119], [1.931, 3.907, 7.473], [1.913, 5.815, 8.84], [0.004, 5.818, 10.218], [3.856, 7.755, 0.645], [5.812, 7.729, 2.022], [5.815, 1.968, 3.417], [3.855, 1.94, 4.799], [3.885, 7.752, 6.141], [5.83, 7.759, 7.49], [5.846, 1.936, 8.845], [3.906, 1.94, 10.25], [3.901, 3.886, 0.634], [5.812, 3.91, 2.012], [5.811, 5.793, 3.416], [3.885, 5.818, 4.78], [3.877, 3.885, 6.143], [5.83, 3.879, 7.49], [5.845, 5.822, 8.842], [3.875, 5.818, 10.219], [0.024, 7.751, 11.581], [1.928, 7.758, 12.985], [1.932, 1.912, 14.374], [0.019, 1.933, 15.751], [7.735, 3.887, 11.586], [1.929, 3.878, 12.99], [1.93, 5.844, 14.368], [7.756, 5.822, 15.73], [3.853, 7.75, 11.626], [5.828, 7.726, 12.964], [5.825, 1.959, 14.366], [3.858, 1.933, 15.735], [3.902, 3.888, 11.631], [5.829, 3.909, 12.974], [5.827, 5.799, 14.37], [3.88, 5.823, 15.707], [-0.003, -0.007, 17.102], [1.946, -0.012, 18.447], [1.954, 1.967, 19.75], [0.02, 1.962, 21.089], [0.109, 0.03, 22.405], [1.909, 0.027, 23.89], [1.933, 1.946, 25.31], [0.022, 1.964, 26.721], [-0.002, 3.883, 17.08], [1.946, 3.888, 18.4], [1.941, 5.787, 19.783], [0.017, 5.793, 21.152], [0.002, 3.842, 22.514], [1.915, 3.857, 23.9], [1.822, 5.821, 25.196], [0.034, 5.795, 26.714], [3.88, -0.011, 17.083], [5.81, -0.006, 18.453], [5.802, 1.942, 19.794], [3.855, 1.961, 21.153], [3.76, 7.759, 22.458], [5.837, 0.025, 23.907], [5.817, 2.056, 25.425], [3.853, 1.97, 26.73], [3.879, 3.887, 17.061], [5.81, 3.883, 18.436], [5.813, 5.814, 19.816], [3.857, 5.794, 21.162], [3.876, 3.875, 22.564], [5.843, 3.845, 23.909], [5.945, 5.693, 25.311], [3.854, 5.801, 26.716], [0.005, 0.005, 28.058], [1.918, 0.028, 29.471], [1.909, 1.934, 30.872], [-0.003, 1.935, 32.239], [0.034, 3.876, 28.106], [1.917, 3.856, 29.522], [1.939, 5.828, 30.814], [0.003, 5.827, 32.172], [3.878, 0.122, 28.165], [5.844, 0.025, 29.459], [5.853, 1.934, 30.851], [3.885, 1.936, 32.178], [3.853, 3.767, 28.216], [5.846, 3.859, 29.478], [5.822, 5.829, 30.804], [3.879, 5.827, 32.163]]}, "run_times": ["r²SCAN+rVV10 relaxation of a strained layer in VASP, 2 runs (32 atoms): 953 to 1,002 s each on 16 vCPUs (AMD EPYC).", "r²SCAN and HSE06 levels of a strained layer in VASP, 2 runs (32 atoms): 395 to 538 s each on 16 vCPUs (AMD EPYC).", "r²SCAN levels of a strained layer, without and with spin–orbit coupling, in VASP, 2 runs (32 atoms): 299 to 426 s each on 16 vCPUs (AMD EPYC).", "r²SCAN relaxation of the superlattice in VASP (96 atoms): 938 s on 60 vCPUs (Intel Xeon)."]}